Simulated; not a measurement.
{"formula": "AuAsTe2", "space_group": "P2", "property": "one free layer's structure and bands, and the energy to peel it off the crystal", "method": {"name": "r²SCAN+rVV10, with HSE06 for the gap that is marked so", "program": "dft", "known_error": "In our tests its exfoliation energies lay within the wide scatter of measurements for three crystals and 35% under the one measurement for a fourth, the gaps of 11 monolayers were on average a fifth narrower than tunnelling spectra give on a substrate (which itself narrows them), and the ionisation energies of three dichalcogenides were within 0.15 eV of the usual values on a substrate, so that with the narrow gaps their affinities came out 0.4 to 0.6 eV too large, while wide-gap BN's ionisation energy was 1.5 eV too small. Those tests were all without HSE06."}, "notes": ["Energies are for each Å² that the layer has in the crystal.", "Here k is in the reciprocal vectors of the layer's cell.", "The layer's other figures leave out spin–orbit coupling.", "The layer was relaxed with about 14 Å of vacuum between its images, keeping its symmetry, and wasn't tested for distortions or unstable vibrations. Its cell is converged to about 0.3% by its stress, with any steps made between relaxations in fixed cells.", "The space group and the ground state are the bulk crystal's, as are the sizes of the errors in the later notes, though their warnings about the method hold for the layer too.", "The remaining notes are on the crystal's structure and ground state.", "Without spin–orbit coupling, a narrow gap in r²SCAN+rVV10 of a compound of Sb, Te, Hg or Tl can be too wide as well as too narrow."], "caution": "Some of these results are doubtful; see the notes after them.", "values": {"exfoliation_energy_meV_per_Å2": 24.7, "exfoliation_energy_meV_per_atom": 168, "layer_band_gap_eV": 1.09, "layer_gap_is_direct": null, "layer_least_direct_gap_eV": 1.16, "layer_least_direct_gap_at": "a point near k = (0.03, 0.08)", "layer_band_gap_hse06_eV": 1.48, "layer_band_gap_with_spin_orbit_eV": 1.02, "layer_ionisation_energy_eV": 4.79, "layer_electron_affinity_eV": 3.7, "layer_magnetic_order": "none", "layer_thickness_between_outermost_nuclei_Å": 2.31, "layer_strain_when_freed_percent": {"least": -4.9, "greatest": 1.1}, "layer_spacing_in_the_crystal_Å": 4.43, "shortest_contact_between_layers_Å": 3.24}, "structure": {"free_layer": {"layer_group_in_its_standard_setting": "p112/a", "cell": {"a": 6.932, "b": 7.562, "gamma": 93.91}, "columns": ["element", "x", "y", "height_Å"], "atoms": [["Au", 0.0, 0.5, 0.0], ["Au", 0.5, 0.5, 0.0], ["As", 0.25, 0.0, -0.732], ["As", 0.75, 0.0, 0.732], ["Te", 0.6008, 0.7952, -1.153], ["Te", 0.8992, 0.2048, -1.153], ["Te", 0.1008, 0.7952, 1.153], ["Te", 0.3992, 0.2048, 1.153]], "relaxed_in": "r²SCAN+rVV10"}, "bulk_crystal": {"cell": {"a": 7.119, "b": 4.428, "c": 7.707, "beta": 97.41}, "sites": [["Au", "2e", 0.2164, 0, 0.5049], ["As", "1a", 0, 0.8527, 0], ["As", "1c", 0.5, 0.1253, 0], ["Te", "2e", 0.1893, 0.2677, 0.2075], ["Te", "2e", 0.3081, 0.7173, 0.7943]], "relaxed_in": "r²SCAN+rVV10", "starting_structure": "a calculated one from the Alexandria database"}}, "ground_state": {"method": "r²SCAN+rVV10", "program": "dft", "energy_above_hull_meV_per_atom": 123, "magnetic_order": "none"}, "notes_on_the_results": {"notes": ["The layer's gap comes out indirect, with its valence top at k = (0, 0.5) and its conduction bottom at Γ, but by under 0.1 eV, too little for the method to settle.", "In HSE06, by the DFT code, at the same positions and without spin–orbit coupling, the layer's gap is 1.48 eV, direct or nearly so. The crystal's gap in HSE06 is 0.90 eV.", "In the DFT code's r²SCAN+rVV10, the layer's gap is 1.02 eV with spin–orbit coupling and 1.09 eV without.", "The shortest contact between the crystal's layers is As–Te, which may be partly a chemical bond, unlike those in the van der Waals crystals of our tests."]}, "run_times": {"this_property": ["r²SCAN+rVV10 single point, 6 runs (8 atoms): from 14 s (8 k-points, cell with vacuum) to 48 s (180 k-points) on 4 vCPUs (AMD EPYC), summing to 2.8 min.", "r²SCAN+rVV10 single point, 2 runs (8 atoms, 180 k-points): 12 to 13 s each on 16 vCPUs (AMD EPYC).", "r²SCAN+rVV10 relaxation in a fixed cell, 7 runs (8 atoms, 20 k-points, cell with vacuum): from 14 s (7 steps) to 40 s (12 steps) on 16 vCPUs (AMD EPYC), summing to 2.5 min.", "r²SCAN+rVV10 single point with band energies, 4 runs (8 atoms, 12 k-points, cell with vacuum): from 9 s (bands at 23 k-points) to 16 s (bands at 46 k-points) on 16 vCPUs (AMD EPYC), summing to 51 s.", "r²SCAN+rVV10 single point with band energies, 2 runs (8 atoms, 12 k-points, bands at 10 k-points, cell with vacuum): 21 to 22 s each on 4 vCPUs (AMD EPYC).", "HSE06 single point with band energies (8 atoms, 8 k-points, bands at 3 k-points, cell with vacuum): 21 s on 32 vCPUs (AMD EPYC).", "HSE06 single point with band energies (8 atoms, 64 k-points, bands at 4 k-points): 36 s on 16 vCPUs (AMD EPYC).", "r²SCAN+rVV10+SOC single point with band energies (8 atoms, 8 k-points, bands at 14 k-points, cell with vacuum): 18 s on 16 vCPUs (AMD EPYC).", "Together these used 1.7 vCPU-hours."]}}